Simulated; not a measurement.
{"material": "Ge₀.₉₀₆₂₅Sn₀.₀₉₃₇₅/Si₀.₂₁₈₇₅Ge₀.₇₅Sn₀.₀₃₁₂₅ on Ge(001)", "family": "junctions of silicon, germanium and tin", "design": {"substrate": "Ge", "face": "001", "first": "Ge0.90625Sn0.09375", "second": "Si0.21875Ge0.75Sn0.03125"}, "junction": "Ge₀.₉₀₆₂₅Sn₀.₀₉₃₇₅/Si₀.₂₁₈₇₅Ge₀.₇₅Sn₀.₀₃₁₂₅ on Ge(001)", "substrate": "Ge", "face": "001", "method": "VASP. Each layer is strained to the substrate's lattice and relaxed in r²SCAN+rVV10. Its band edges are HSE06's, plus the shift that spin–orbit coupling gives the valence edge in r²SCAN. A superlattice of the two, relaxed in r²SCAN, lines them up. An alloy's conduction edge is the centre of its lowest unfolded valley. Its valence edge comes from the centre of its cell's three top levels, split again by the standard three-band formula, with its parents' calculated splitting under this strain and the cell's own strength of spin–orbit coupling.", "check_against_measurements": {"summary": "Against 19 measured junctions on (001), the barrier for holes missed by 0.10 eV on average, which passed narrowly. Most were measured by only one laboratory each, 17 have pure silicon as one side, and only three differ in tin, by up to 10%. The four barriers for electrons all join silicon to alloys with at most 35% germanium, so those in germanium-rich or tin alloys are unchecked, as are junctions of germanium with its tin alloys, the (110) face and the gaps.", "properties": {"barrier for holes": {"bar": "met", "least_change_taken_as_resolved": "0.2 eV"}, "barrier for electrons": {"bar": "missed, with only four measured junctions against the six needed, though those were 0.05 eV off on average", "least_change_taken_as_resolved": "0.2 eV"}}}, "limits": "The atoms are at rest and the interfaces abrupt. Each layer is taken as coherent and uniform, whether or not it could be grown so. This method's gaps are mostly too small, by up to about 0.3 eV in cubic III–V compounds, 0.5 in cubic II–VI ones and 0.9 in ZnO, so it can close a narrow gap that is really open. Against the centre of the top levels in cells of 256 atoms, in r²SCAN without spin–orbit coupling, an alloy's valence edge was mostly within 0.04 eV, but up to 0.12 too low in alloys of very unlike anions, whose highest, partly localised level lay up to 0.18 above it. The small cell also mixes the valleys, so the conduction edge can lie 0.3 eV above the cell's lowest level, and is then uncertain by about 0.1.", "definition": "A barrier is the step in energy that a carrier meets in passing from the first layer into the second, as the mean of the superlattice's two interfaces. For electrons it is the second layer's conduction edge less the first's, and for holes the first layer's valence edge less the second's.", "barriers_eV": {"HSE06": {"electrons": 0.064, "holes": 0.274}, "HSE06 with spin–orbit coupling": {"electrons": 0.064, "holes": 0.316}}, "alignment_as_calculated": "of type I, with both carriers in the first layer, though its smaller barrier is near enough to zero for the method's error to change the type", "first_layer": {"material": "Ge0.90625Sn0.09375", "cell": "one special quasirandom structure of 32 atoms", "unstrained_a_by_Vegards_law_A": 5.733, "mean_strain_in_plane_percent": -1.45, "strain_along_growth_axis_percent": 1.27, "mean_tensile_stress_in_plane_GPa": -2.1, "mean_bond_lengths_A": {"Ge–Ge": 2.448, "Ge–Sn": 2.568, "Sn–Sn": 2.7}, "band_gap_eV": {"HSE06": 0.573, "HSE06 with spin–orbit coupling": 0.459}, "HSE06_valleys_above_conduction_edge_eV": {"L": [0.03, 0.0, 0.01, 0.01], "Γ": [0.01], "Δ": [0.21, 0.21, 0.43], "X": [0.38, 0.34, 0.55]}, "splitting_of_top_two_valence_bands_from_its_parents_under_this_strain_eV": 0.112, "small_cells_own_highest_level_above_the_valence_edge_eV": 0.022, "structure_before_relaxing": {"cell_A": [[7.99, 0.0, 0.0], [0.0, 7.99, 0.0], [0.0, 0.0, 11.624]], "symbols": ["Ge", "Ge", "Ge", "Ge", "Ge", "Ge", "Ge", "Ge", "Ge", "Ge", "Ge", "Ge", "Ge", "Ge", "Ge", "Ge", "Ge", "Ge", "Ge", "Ge", "Ge", "Ge", "Sn", "Ge", "Ge", "Ge", "Ge", "Ge", "Ge", "Sn", "Ge", "Sn"], "positions_A": [[0.0, 0.0, 0.727], [1.998, 0.0, 2.18], [1.998, 1.998, 3.633], [0.0, 1.998, 5.086], [0.0, 0.0, 6.539], [1.998, 0.0, 7.992], [1.998, 1.998, 9.445], [0.0, 1.998, 10.898], [0.0, 3.995, 0.727], [1.998, 3.995, 2.18], [1.998, 5.993, 3.633], [0.0, 5.993, 5.086], [0.0, 3.995, 6.539], [1.998, 3.995, 7.992], [1.998, 5.993, 9.445], [0.0, 5.993, 10.898], [3.995, 0.0, 0.727], [5.993, 0.0, 2.18], [5.993, 1.998, 3.633], [3.995, 1.998, 5.086], [3.995, 0.0, 6.539], [5.993, 0.0, 7.992], [5.993, 1.998, 9.445], [3.995, 1.998, 10.898], [3.995, 3.995, 0.727], [5.993, 3.995, 2.18], [5.993, 5.993, 3.633], [3.995, 5.993, 5.086], [3.995, 3.995, 6.539], [5.993, 3.995, 7.992], [5.993, 5.993, 9.445], [3.995, 5.993, 10.898]]}, "structure_after_relaxing": {"cell_A": [[7.99, 0.0, 0.0], [0.0, 7.99, 0.0], [0.0, 0.0, 11.611]], "symbols": ["Ge", "Ge", "Ge", "Ge", "Ge", "Ge", "Ge", "Ge", "Ge", "Ge", "Ge", "Ge", "Ge", "Ge", "Ge", "Ge", "Ge", "Ge", "Ge", "Ge", "Ge", "Ge", "Sn", "Ge", "Ge", "Ge", "Ge", "Ge", "Ge", "Sn", "Ge", "Sn"], "positions_A": [[0.034, -0.014, 0.767], [1.982, -0.003, 2.222], [1.981, 1.98, 3.624], [0.018, 1.978, 5.052], [0.019, 0.001, 6.487], [1.981, 0.016, 7.964], [1.992, 1.996, 9.448], [0.098, 1.989, 10.991], [0.018, 4.016, 0.749], [1.982, 3.998, 2.224], [1.996, 6.009, 3.609], [0.031, 6.006, 5.037], [0.1, 3.988, 6.407], [1.977, 3.974, 7.952], [1.918, 5.988, 9.347], [0.026, 6.012, 10.893], [3.966, 0.062, 0.85], [6.01, 0.014, 2.203], [6.01, 1.996, 3.65], [3.977, 1.978, 5.053], [3.978, -0.017, 6.511], [6.011, -0.051, 7.885], [5.983, 1.92, 9.528], [3.885, 1.984, 11.004], [3.98, 3.933, 0.831], [6.01, 3.98, 2.203], [5.993, 5.992, 3.631], [3.962, 6.007, 5.036], [3.887, 4.004, 6.428], [6.003, 4.058, 7.879], [6.089, 6.085, 9.421], [3.986, 6.006, 10.897]]}}, "second_layer": {"material": "Si0.21875Ge0.75Sn0.03125", "cell": "one special quasirandom structure of 32 atoms", "unstrained_a_by_Vegards_law_A": 5.63, "mean_strain_in_plane_percent": 0.36, "strain_along_growth_axis_percent": -0.36, "mean_tensile_stress_in_plane_GPa": 0.6, "mean_bond_lengths_A": {"Ge–Ge": 2.449, "Ge–Sn": 2.572, "Si–Ge": 2.415, "Si–Si": 2.369, "Si–Sn": 2.536}, "band_gap_eV": {"HSE06": 0.91, "HSE06 with spin–orbit coupling": 0.838}, "HSE06_valleys_above_conduction_edge_eV": {"Δ": [0.1, 0.1, 0.0], "L": [0.05, 0.05, 0.05, 0.03], "X": [0.2, 0.19, 0.13], "Γ": [0.43]}, "splitting_of_top_two_valence_bands_from_its_parents_under_this_strain_eV": 0.033, "small_cells_own_highest_level_above_the_valence_edge_eV": -0.005, "structure_before_relaxing": {"cell_A": [[7.99, 0.0, 0.0], [0.0, 7.99, 0.0], [0.0, 0.0, 11.223]], "symbols": ["Si", "Si", "Ge", "Ge", "Ge", "Ge", "Ge", "Ge", "Ge", "Si", "Ge", "Ge", "Si", "Ge", "Ge", "Ge", "Ge", "Si", "Ge", "Ge", "Ge", "Ge", "Ge", "Ge", "Ge", "Ge", "Si", "Sn", "Ge", "Ge", "Ge", "Si"], "positions_A": [[0.0, 0.0, 0.701], [1.998, 0.0, 2.104], [1.998, 1.998, 3.507], [0.0, 1.998, 4.91], [0.0, 0.0, 6.313], [1.998, 0.0, 7.715], [1.998, 1.998, 9.118], [0.0, 1.998, 10.521], [0.0, 3.995, 0.701], [1.998, 3.995, 2.104], [1.998, 5.993, 3.507], [0.0, 5.993, 4.91], [0.0, 3.995, 6.313], [1.998, 3.995, 7.715], [1.998, 5.993, 9.118], [0.0, 5.993, 10.521], [3.995, 0.0, 0.701], [5.993, 0.0, 2.104], [5.993, 1.998, 3.507], [3.995, 1.998, 4.91], [3.995, 0.0, 6.313], [5.993, 0.0, 7.715], [5.993, 1.998, 9.118], [3.995, 1.998, 10.521], [3.995, 3.995, 0.701], [5.993, 3.995, 2.104], [5.993, 5.993, 3.507], [3.995, 5.993, 4.91], [3.995, 3.995, 6.313], [5.993, 3.995, 7.715], [5.993, 5.993, 9.118], [3.995, 5.993, 10.521]]}, "structure_after_relaxing": {"cell_A": [[7.99, 0.0, 0.0], [0.0, 7.99, 0.0], [0.0, 0.0, 11.219]], "symbols": ["Si", "Si", "Ge", "Ge", "Ge", "Ge", "Ge", "Ge", "Ge", "Si", "Ge", "Ge", "Si", "Ge", "Ge", "Ge", "Ge", "Si", "Ge", "Ge", "Ge", "Ge", "Ge", "Ge", "Ge", "Ge", "Si", "Sn", "Ge", "Ge", "Ge", "Si"], "positions_A": [[0.0, 0.011, 0.728], [1.958, 0.008, 2.06], [1.991, 1.998, 3.456], [0.004, 2.021, 4.912], [-0.001, -0.007, 6.302], [1.983, 0.008, 7.738], [1.972, 1.995, 9.145], [-0.0, 1.965, 10.565], [0.026, 3.982, 0.705], [1.986, 3.988, 2.075], [1.901, 5.993, 3.386], [-0.022, 5.968, 4.885], [-0.005, 4.001, 6.297], [1.954, 3.988, 7.72], [2.017, 5.996, 9.146], [0.005, 6.022, 10.558], [4.0, -0.032, 0.727], [6.038, -0.014, 2.08], [6.0, 1.971, 3.48], [3.991, 1.99, 4.889], [3.992, 0.081, 6.376], [6.003, 0.012, 7.744], [6.017, 1.999, 9.152], [3.994, 1.998, 10.537], [3.972, 4.027, 0.707], [6.008, 4.011, 2.095], [6.091, 6.02, 3.407], [4.013, 6.001, 4.861], [3.997, 3.915, 6.368], [6.033, 3.984, 7.726], [5.973, 5.992, 9.152], [3.991, 5.993, 10.531]]}}, "superlattice_before_relaxing": {"cell_A": [[7.99, 0.0, 0.0], [0.0, 7.99, 0.0], [0.0, 0.0, 34.246]], "symbols": ["Ge", "Ge", "Ge", "Ge", "Ge", "Ge", "Ge", "Ge", "Ge", "Ge", "Ge", "Ge", "Ge", "Ge", "Ge", "Ge", "Ge", "Ge", "Ge", "Ge", "Ge", "Ge", "Sn", "Ge", "Ge", "Ge", "Ge", "Ge", "Ge", "Sn", "Ge", "Sn", "Ge", "Ge", "Ge", "Ge", "Ge", "Ge", "Ge", "Ge", "Ge", "Ge", "Ge", "Ge", "Ge", "Ge", "Ge", "Ge", "Si", "Si", "Ge", "Ge", "Ge", "Ge", "Ge", "Ge", "Ge", "Si", "Ge", "Ge", "Si", "Ge", "Ge", "Ge", "Ge", "Si", "Ge", "Ge", "Ge", "Ge", "Ge", "Ge", "Ge", "Ge", "Si", "Sn", "Ge", "Ge", "Ge", "Si", "Si", "Si", "Ge", "Ge", "Ge", "Si", "Ge", "Ge", "Ge", "Si", "Ge", "Ge", "Ge", "Ge", "Si", "Sn"], "positions_A": [[0.034, 7.976, 0.767], [1.982, 7.987, 2.222], [1.981, 1.98, 3.624], [0.018, 1.978, 5.052], [0.019, 0.001, 6.487], [1.981, 0.016, 7.964], [1.992, 1.996, 9.448], [0.098, 1.989, 10.991], [0.018, 4.016, 0.749], [1.982, 3.998, 2.224], [1.996, 6.009, 3.609], [0.031, 6.006, 5.037], [0.1, 3.988, 6.407], [1.977, 3.974, 7.952], [1.918, 5.988, 9.347], [0.026, 6.012, 10.893], [3.966, 0.062, 0.85], [6.01, 0.014, 2.203], [6.01, 1.996, 3.65], [3.977, 1.978, 5.053], [3.978, 7.974, 6.511], [6.011, 7.939, 7.885], [5.983, 1.92, 9.528], [3.885, 1.984, 11.004], [3.98, 3.933, 0.831], [6.01, 3.98, 2.203], [5.993, 5.992, 3.631], [3.962, 6.007, 5.036], [3.887, 4.004, 6.428], [6.003, 4.058, 7.879], [6.089, 6.085, 9.421], [3.986, 6.006, 10.897], [0.034, 7.976, 12.378], [1.982, 7.987, 13.833], [1.981, 1.98, 15.235], [0.018, 1.978, 16.663], [0.018, 4.016, 12.36], [1.982, 3.998, 13.836], [1.996, 6.009, 15.22], [0.031, 6.006, 16.648], [3.966, 0.062, 12.461], [6.01, 0.014, 13.814], [6.01, 1.996, 15.261], [3.977, 1.978, 16.664], [3.98, 3.933, 12.442], [6.01, 3.98, 13.815], [5.993, 5.992, 15.242], [3.962, 6.007, 16.647], [0.0, 0.011, 18.145], [1.958, 0.008, 19.477], [1.991, 1.998, 20.872], [0.004, 2.021, 22.329], [7.989, 7.983, 23.719], [1.983, 0.008, 25.155], [1.972, 1.995, 26.562], [7.99, 1.965, 27.982], [0.026, 3.982, 18.122], [1.986, 3.988, 19.492], [1.901, 5.993, 20.803], [7.968, 5.968, 22.302], [7.985, 4.001, 23.714], [1.954, 3.988, 25.137], [2.017, 5.996, 26.562], [0.005, 6.022, 27.975], [4.0, 7.958, 18.144], [6.038, 7.976, 19.497], [6.0, 1.971, 20.897], [3.991, 1.99, 22.306], [3.992, 0.081, 23.792], [6.003, 0.012, 25.161], [6.017, 1.999, 26.569], [3.994, 1.998, 27.954], [3.972, 4.027, 18.124], [6.008, 4.011, 19.512], [6.091, 6.02, 20.824], [4.013, 6.001, 22.278], [3.997, 3.915, 23.785], [6.033, 3.984, 25.142], [5.973, 5.992, 26.569], [3.991, 5.993, 27.948], [0.0, 0.011, 29.364], [1.958, 0.008, 30.697], [1.991, 1.998, 32.092], [0.004, 2.021, 33.548], [0.026, 3.982, 29.341], [1.986, 3.988, 30.711], [1.901, 5.993, 32.022], [7.968, 5.968, 33.521], [4.0, 7.958, 29.364], [6.038, 7.976, 30.716], [6.0, 1.971, 32.117], [3.991, 1.99, 33.525], [3.972, 4.027, 29.343], [6.008, 4.011, 30.731], [6.091, 6.02, 32.043], [4.013, 6.001, 33.497]]}, "superlattice_after_relaxing": {"cell_A": [[7.99, 0.0, 0.0], [0.0, 7.99, 0.0], [0.0, 0.0, 34.246]], "symbols": ["Ge", "Ge", "Ge", "Ge", "Ge", "Ge", "Ge", "Ge", "Ge", "Ge", "Ge", "Ge", "Ge", "Ge", "Ge", "Ge", "Ge", "Ge", "Ge", "Ge", "Ge", "Ge", "Sn", "Ge", "Ge", "Ge", "Ge", "Ge", "Ge", "Sn", "Ge", "Sn", "Ge", "Ge", "Ge", "Ge", "Ge", "Ge", "Ge", "Ge", "Ge", "Ge", "Ge", "Ge", "Ge", "Ge", "Ge", "Ge", "Si", "Si", "Ge", "Ge", "Ge", "Ge", "Ge", "Ge", "Ge", "Si", "Ge", "Ge", "Si", "Ge", "Ge", "Ge", "Ge", "Si", "Ge", "Ge", "Ge", "Ge", "Ge", "Ge", "Ge", "Ge", "Si", "Sn", "Ge", "Ge", "Ge", "Si", "Si", "Si", "Ge", "Ge", "Ge", "Si", "Ge", "Ge", "Ge", "Si", "Ge", "Ge", "Ge", "Ge", "Si", "Sn"], "positions_A": [[-0.014, 7.993, 0.726], [1.976, 8.01, 2.151], [1.979, 1.973, 3.605], [0.022, 1.976, 5.048], [0.022, -0.002, 6.484], [1.981, 0.014, 7.967], [1.992, 1.996, 9.453], [0.102, 1.986, 11.002], [-0.012, 3.993, 0.732], [1.98, 3.975, 2.182], [1.993, 6.015, 3.551], [0.041, 6.008, 5.018], [0.103, 3.99, 6.4], [1.976, 3.975, 7.953], [1.918, 5.987, 9.352], [0.029, 6.013, 10.904], [4.005, 0.083, 0.817], [6.009, 0.017, 2.214], [6.007, 1.996, 3.658], [3.969, 1.976, 5.049], [3.973, 7.97, 6.506], [6.008, 7.938, 7.886], [5.98, 1.921, 9.538], [3.877, 1.984, 11.023], [4.002, 3.909, 0.809], [6.005, 3.975, 2.211], [5.991, 5.991, 3.63], [3.948, 6.009, 5.016], [3.88, 4.008, 6.42], [6.0, 4.06, 7.876], [6.087, 6.085, 9.43], [3.981, 6.005, 10.91], [0.045, 7.974, 12.4], [1.981, 7.981, 13.89], [1.978, 1.995, 15.283], [-0.005, 1.965, 16.697], [0.023, 4.017, 12.373], [1.976, 4.006, 13.872], [1.992, 5.997, 15.299], [-0.009, 6.023, 16.707], [3.953, 0.057, 12.484], [6.01, 0.014, 13.815], [6.014, 1.992, 15.261], [4.003, 1.993, 16.681], [3.974, 3.935, 12.466], [6.015, 3.981, 13.825], [5.999, 5.999, 15.245], [4.005, 5.999, 16.687], [-0.005, 0.016, 18.096], [1.951, 0.015, 19.442], [1.985, 1.998, 20.851], [0.008, 2.022, 22.323], [7.993, 7.979, 23.708], [1.986, 0.006, 25.149], [1.972, 1.995, 26.56], [7.992, 1.965, 27.991], [0.019, 3.978, 18.074], [1.981, 3.981, 19.453], [1.902, 5.992, 20.766], [7.971, 5.967, 22.278], [7.988, 4.005, 23.703], [1.956, 3.99, 25.13], [2.019, 5.996, 26.563], [0.007, 6.022, 27.983], [4.008, 7.99, 18.132], [6.049, 7.984, 19.475], [6.01, 1.971, 20.886], [3.991, 1.99, 22.286], [3.993, 0.079, 23.777], [6.005, 0.011, 25.153], [6.019, 2.0, 26.567], [3.995, 2.0, 27.956], [3.982, 3.996, 18.101], [6.015, 4.004, 19.489], [6.095, 6.021, 20.795], [4.015, 6.001, 22.251], [3.998, 3.916, 23.77], [6.036, 3.986, 25.134], [5.975, 5.991, 26.57], [3.992, 5.991, 27.95], [0.002, 0.01, 29.379], [1.966, 0.006, 30.708], [2.001, 1.992, 32.113], [-0.003, 1.996, 33.548], [0.028, 3.982, 29.359], [1.989, 3.989, 30.734], [1.91, 5.998, 32.05], [7.962, 5.996, 33.536], [4.0, 7.957, 29.364], [6.032, 7.974, 30.724], [5.99, 1.967, 32.128], [3.997, 1.987, 33.564], [3.971, 4.028, 29.353], [6.006, 4.013, 30.747], [6.085, 6.024, 32.06], [4.021, 6.0, 33.541]]}, "run_times": ["r²SCAN+rVV10 relaxation of a strained layer in VASP, 2 runs (32 atoms): 1,072 to 2,381 s each on 16 vCPUs (AMD EPYC).", "r²SCAN and HSE06 levels of a strained layer in VASP, 2 runs (32 atoms): 3,770 to 4,188 s each on 16 vCPUs (AMD EPYC).", "r²SCAN levels of a strained layer, without and with spin–orbit coupling, in VASP, 2 runs (32 atoms): 737 to 790 s each on 16 vCPUs (AMD EPYC, Intel Xeon).", "r²SCAN relaxation of the superlattice in VASP (96 atoms): 1,150 s on 60 vCPUs (Intel Xeon)."]}